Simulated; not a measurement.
{"formula": "YCo(CN)6", "space_group": "P6_3/mmc", "property": "relaxed structure and formation energy", "method": {"name": "r²SCAN", "program": "dft", "known_error": "On compounds other than oxides and halides in our tests, it missed measured formation enthalpies by 0.06 eV per atom and volumes by 1.6% on average. Its competing phases and elements may have used one too. Put on one zero, their energies agreed within 0.13 meV per atom in nine of ten, but about one magnetic run in fifty ended in another state."}, "notes": ["A learned potential took the relaxation's first steps, and DFT finished it. No distortion of lower symmetry was looked for, except any that an order of spins or orbitals brings, so the crystal may be unstable against one.", "The hull is built from a list of measured and predicted phases of these elements, in the same method. Most of those were relaxed by a learned potential and then loosely by DFT, which in a few left the potential's cell as it was.", "In our tests the cohesive energies of 22 transition metals missed by 0.4 eV per atom on average, and a compound carries its elements' errors in proportion.", "Our list of phases has no other structure of this formula, so none was compared.", "The gap in r²SCAN is typically 20 to 30% too narrow, by our tests.", "r²SCAN puts the magnetic metals Cr, Fe and Co too low in energy beside many of their compounds, so this crystal's energy above the hull may be too high."], "values": {"formation_energy_eV_per_atom": -0.136, "energy_above_hull_meV_per_atom": 235, "cohesive_energy_eV_per_atom": 6.08, "band_gap_eV": 4.72, "gap_is_direct": false, "least_direct_gap_eV": 4.86, "density_g_per_cm3": 1.63, "volume_Å3_per_atom": 22.1, "magnetic_order": "none", "dimensions_of_bonding": 3, "is_polar": false, "nearest_neighbours_Å": {"C–N": 1.16, "Co–C": 1.87, "Y–N": 2.35}, "neighbours": {"Y": "6 N at 2.35 Å [YN₆ trigonal prism]", "Co": "6 C at 1.87 Å [CoC₆ octahedron]", "C": "1 N at 1.16 Å and 1 Co at 1.87 Å (N–C–Co 179°)", "N": "1 C at 1.16 Å and 1 Y at 2.35 Å"}, "lowest_mixture_of_other_formulas": [{"formula": "Y2(CN2)3", "space_group": "C2/m", "share_of_atoms": 0.393, "formation_energy_eV_per_atom": -0.935, "structure_is_by_analogy": true}, {"formula": "C", "share_of_atoms": 0.321}, {"formula": "N2", "space_group": "Pa-3", "share_of_atoms": 0.214, "formation_energy_eV_per_atom": -0.016, "structure_is_from": "the Materials Project"}, {"formula": "Co", "share_of_atoms": 0.071}], "energy_above_that_mixture_meV_per_atom": 235}, "structure": {"cell": {"a": 7.413, "c": 13.001}, "sites": [["Y", "2c", "1/3", "2/3", 0.25], ["Co", "2a", 0, 0, 0], ["C", "12k", 0.1183, 0.2366, 0.0833], ["N", "12k", 0.191, 0.382, 0.136]], "relaxed_in": "r²SCAN", "before_relaxation": {"source": "a calculated one from the Materials Cloud three-dimensional crystals database, as copied in the data set Massive Atomic Diversity", "space_group": "P6_3/mmc", "cell": {"a": 7.36, "c": 12.94}, "sites": [["Y", "2c", "1/3", "2/3", 0.25], ["Co", "2a", 0, 0, 0], ["C", "12k", 0.1176, 0.2352, 0.083], ["N", "12k", 0.1912, 0.3824, 0.1367]]}}, "notes_on_the_results": {"notes": ["The formation energy is relative to hcp Y (ferromagnetic in r²SCAN, unlike the real metal; the moments lower it by about 40 meV per atom), ferromagnetic fcc Co (lower in r²SCAN than its usual form), graphite and N₂ molecules.", "No moments survive from a start with parallel spins.", "The band gap is indirect, from M to Γ. The least direct gap lies at Γ."]}, "run_times": {"relaxation_and_ground_state": ["The learned potential PET-OMat, first guess at the structure, which DFT may not use (28 atoms): 8 s on 4 vCPUs (Intel Xeon).", "r²SCAN single point, 3 runs (28 atoms): from 13 s (75 k-points) to 21 s (18 k-points, spin-polarised) on 4 vCPUs (AMD EPYC), summing to 53 s.", "r²SCAN relaxation (28 atoms, 18 k-points, 5 steps): 10 s on 16 vCPUs (AMD EPYC).", "r²SCAN single point with band energies, 2 runs (28 atoms, 18 k-points): 6 s (bands at 22 k-points) and 8 s (bands at 12 k-points) on 16 vCPUs (AMD EPYC).", "Together these used 10 vCPU-minutes."]}}